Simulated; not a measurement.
{"formula": "Ni3Ga7", "space_group": "Im-3m", "property": "phonon-limited electrical resistivity", "method": {"name": "Harmonic phonons and their coupling to the electrons by linear response in r²SCAN, without spin–orbit coupling, and then the Boltzmann equation, whose result our own script scales to the converged plasma energy", "program": "dft", "known_error": "In our tests it gave 0.35 to 1.6 times the measured resistivities of 37 compounds, and typically 0.85 times."}, "notes": ["The mesh of phonons stands for a supercell 14 Å wide. The electrons' smearing of 0.4 eV, with which the phonons were calculated, can hide a weak charge-density wave. For the sums over the Fermi surface, the phonons and their coupling were interpolated onto a much denser mesh.", "The wire is a square one along an edge of the cubic cell, whose walls scatter every electron diffusely. Wires in other directions may differ: in our two tests on cubic metals, they gave up to 7% more in NiAl, and about twice as much in ReO₃.", "In our tests on 20 superconductors, λ in r²SCAN was typically 1.5 times the value inferred from experiment.", "The remaining notes are on the crystal's structure and ground state.", "A real form can lie above another if it is made at high pressure or temperature. DFT can also misrank two forms, as r²SCAN puts rutile above anatase, and hcp Co above bcc."], "caution": "Some of these results are doubtful; see the notes after them.", "values": {"resistivity_300K_microohm_cm": 15, "resistivity_rise_300K_percent_per_K": 0.36, "resistivity_77K_microohm_cm": 2.7, "resistivity_of_8nm_wire_along_best_of_three_axes_300K_microohm_cm": 41, "current_weighted_mean_free_path_300K_nm": 12, "drude_lifetime_300K_fs": 13, "electronic_thermal_conductivity_by_wiedemann_franz_300K_W_per_m_K": 48, "plasma_energy_eV": 4.9, "root_mean_square_fermi_speed_1e6_m_per_s": 0.83, "states_of_both_spins_at_fermi_level_per_eV_per_atom": 0.2, "electron_phonon_coupling_lambda": 0.31, "transport_electron_phonon_coupling": 0.32, "phonon_energy_below_which_half_of_the_transport_coupling_lies_meV": 13, "phonon_energy_below_which_half_of_the_resistivity_at_77K_lies_meV": 11}, "structure": {"cell": {"a": 8.364}, "sites": [["Ni", "12e", 0.3505, 0, 0], ["Ga", "12d", 0.25, 0, 0.5], ["Ga", "16f", 0.1609, 0.1609, 0.1609]], "relaxed_in": "r²SCAN", "starting_structure": "a calculated one from the Materials Project"}, "ground_state": {"method": "r²SCAN", "program": "dft", "energy_above_hull_meV_per_atom": 30, "magnetic_order": "none"}, "notes_on_the_results": {"notes": ["In μΩ cm, the resistivity is 1207 times the transport coupling, λ_tr, over the square of the plasma energy in eV, times 0.97 for how fully 300 K excites the phonons, and times 0.99 for the rest: the current favours the states that scatter least, and the bands change within kT of the Fermi level. The rise with temperature and the value at 77 K are by Ziman's formula, which at 77 K lay 10 to 80% above the full Boltzmann equation in our tests.", "The mean free path isn't scaled to the converged plasma energy, and its convergence with the mesh for the Fermi surface wasn't checked. With an eighth of the points on the mesh for the Fermi surface, the resistivity comes out 2% higher, and the wire's differs by 1%. The full mesh's density of states is within 3% of the converged one. The phonons' own mesh wasn't refined.", "The remaining notes are on the crystal's structure and ground state.", "The crystal lies 30 meV per atom above another structure of this formula, one from our own calculations in space group R-3m."]}, "run_times": {"this_property": ["r²SCAN single point, 2 runs (20 atoms): 5 s (32 k-points) and 19 s (7×7×7 k-mesh) on 4 vCPUs (AMD EPYC).", "r²SCAN relaxation (20 atoms, 5×5×5 k-mesh, 2 steps): 6 s on 16 vCPUs (AMD EPYC).", "r²SCAN DFPT electron–phonon coupling with its ground state, Boltzmann resistivity and Eliashberg equations (20 atoms, 4×4×4 k-mesh, 2×2×2 q-mesh, 12×12×12 fine k- and q-mesh): 20 min on 60 vCPUs (Intel Xeon).", "Together these used 20 vCPU-hours."]}}